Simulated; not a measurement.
{"subject": "A step of wet etching: the Ge–Ge bond of Ge(OGeH₃)(GeH₃)₂–GeH₃, attacked in water by water, with 3 further water molecules", "context": "The cluster is a free molecule that stands for one site of germanium under its native oxide, with no lattice to hold it. The etchant is met in rinses and every aqueous bath. Clusters and etchants are crossed systematically, so this needn't be a workable etch, and one step's rate isn't a film's etch rate.", "cluster_smiles": "[GeH3][O][Ge:1]([GeH3])([GeH3])[GeH3:2]", "etchant_smiles": "[OH2:3]", "numbered_atoms": "1 is the centre, 2 leaves it, and 3 or an atom like it attacks. Protons on N, O, S and halogens are free to move, so the names are of the starting forms.", "total_charge": 0, "method": {"search": "A learned potential (OrbMol-v2), with a correction for the solvent that we fitted to DFT, searched at random for the complexes, intermediates and saddles, with protons passing directly or by way of the other molecules. It kept only paths on which the named etchant breaks the named bond, though a water may bind the centre too, and which leave the cluster's other bonds whole. So an attack by another of the molecules, on another bond or on a capping group may be faster. Most of that search ran on a quicker network that we taught to copy the potential, which then refined the lowest. All structures are closed shells, so no path by way of radicals, or of the solid's own electrons and holes, was searched.", "structures_and_vibrations": "B3LYP-D4 in PySCF, in a C-PCM continuum of water with SMD's radii (but at least 2 Å for metals), then converged the lowest candidates, followed each saddle downhill to both its ends by relaxations in short steps, and gave the vibrations, by differences of its forces. Its basis is def2-SVP on H to F, and def2-TZVP on heavier atoms without the main groups' f functions, with diffuse functions on N, chalcogens and halogens. Every structure, vibration and energy here is from DFT or beyond. ", "energies": "Final energies are single points by PySCF, in the def2-TZVPD basis with density fitting, in SMD's continuum of water at 25 °C, with SMD18's radii for Br and I and at least 2 Å for each metal. Elements past Kr have def2's scalar-relativistic core potentials, and there is no other relativity, no spin–orbit coupling and no counterpoise correction. The second continuum is C-PCM, with 1.2 times the van der Waals radii (1.32 Å for H, and at least 2.4 Å for metals) and no surface tensions. The values in a vacuum are on the same structures. There most ions with two or more negative charges don't bind their last electrons, which only the basis holds in.", "charges_and_bond_orders": "Charges, Wiberg's bond orders (both in intrinsic atomic orbitals) and frontier levels are ωB97M-V's in SMD. Atoms are numbered by their lines in that point's own structure, and angles are in degrees.", "free_energies": "A free energy adds to each method's energy the zero-point and thermal terms of a rigid rotor and harmonic oscillator, with Grimme's free-rotor entropy for soft modes, at 1 mol/L. Each state is the lowest arrangement that was found for it, with no symmetry number or entropy of conformers, so values are for one bond. Changes of conformer and of hydrogen bonds, the moves of protons away from an intermediate's centre or within the reactants' and products' complexes, and a metal's uptake of water are all taken to be fast.", "barriers_and_rates": "The barrier is the largest rise in free energy along the path, from the separate reactants, their complex, or any intermediate that is reached before that rise's top. B3LYP-D4, with estimated thermal terms, judges which minima off the path are so reached. But where such a minimum seemed deep enough to raise the barrier, and its way in lay within about 30 kJ/mol of that top, ωB97M-V at 25 °C settles it for all methods. Every method's barrier is along the path that is lowest by ωB97M-V, which needn't be its own lowest. Rates are Eyring's, with no tunnelling or recrossing. The continuum is that of pure water at 25 °C at every temperature, which is a rough stand-in for a hot or concentrated bath, and its own entropy is counted in the energy. Bringing molecules together costs a gas's entropy here, so a barrier from the separate reactants probably grows too fast with temperature, by roughly 15 kJ/mol in 100 K, and these rates give no reliable activation energy."}, "known_errors": "These calculations missed their check against measurements, in every method. On 31 measured rates of molecules in water, ωB97M-V's barriers are 13 kJ/mol (17%) off on average, which is over a hundredfold in rate. It orders 49 of 53 clearly different pairs of molecules' rates rightly, but its differences are about as far off as the measured ones are large. Against 19 etch rates of Si, Ge and their compounds, each taken as one site's barrier, it's 27 kJ/mol (30%) off, and orders only 16 of 21 clear pairs rightly, so it doesn't predict selectivities. Its 22 activation energies are 30 kJ/mol (51%) too low on average. No molecule tested an oxidation, fluoride's attack on Si, or any bond of Si or Ge but Si–O, and nothing tested HfO₂, ZrO₂, a low-k film or any III–V compound but AlN. For bonds of Ge, ωB97M-V rightly makes SiGe slower than Si in TMAH, but with a barrier 40 kJ/mol (46%) too high. That of Ge in H₂O₂ is 57 (83%) too high, which wrongly makes it slower than Si there, though it really etches far faster. In our own tests, three new searches in place of the one, with an earlier and less thorough way of following them up, moved 102 barriers by 4 kJ/mol (6%) on average, 13 of them by over 10, and by at most 26. Converging and vibrating the structures again in a triple-zeta basis on every atom moved 21 smaller cases' barriers by 1.2 kJ/mol (1.4%) on average, and by at most 4. The forces leave out the grid's response. Adding it, on a finer grid, moved 34 structures' free energies by 0.3 kJ/mol on average (0.4% of a typical barrier), and by at most 3.", "separate_reactants": {"about": "The zero of every level is the cluster alone at 1 mol/L, and the etchant together with its waters at 13.8 mol/L, which is pure water's 55.3 shared among such clusters, each in the continuum.", "cluster": {"centre": "Ge3", "centre's_charge": 0.45, "centre's_neighbours": [{"atoms": "Ge3–Ge6", "group": "GeH₃, which leaves", "length_ang": 2.45, "bond_order": 0.95, "charge": 0.25}, {"atoms": "Ge3–O2", "group": "O(Ge)", "length_ang": 1.835, "bond_order": 0.74, "charge": -0.94, "hydrogen_bonds_accepted": 0, "angle_from_the_leaving_atom": 108}, {"atoms": "Ge3–Ge4", "group": "GeH₃", "length_ang": 2.442, "bond_order": 0.96, "charge": 0.28, "angle_from_the_leaving_atom": 113}, {"atoms": "Ge3–Ge5", "group": "GeH₃", "length_ang": 2.449, "bond_order": 0.95, "charge": 0.25, "angle_from_the_leaving_atom": 112}], "highest_filled_eV": -8.904, "lowest_empty_eV": 1.01}, "etchant_with_its_waters": {"molecules": "4 H₂O", "highest_filled_eV": -11.552}}, "mechanism": "associative: the centre takes a new group, and the bond breaks afterwards", "lowest_path_found": [{"point": "the reactants' complex", "molecules": "Ge₅H₁₂O + 4 H₂O", "free_energy_at_25_C_kJ_per_mol": {"ωB97M-V": 9.2, "PBE0-D3(BJ)": 7.0, "r²SCAN-D4": 9.6, "LC-ωPBE-D3(BJ)": 6.5, "ωB97M-V in C-PCM": 27.0}, "energy_without_thermal_terms_by_ωB97M-V_kJ_per_mol": -38.9, "centre": "Ge3", "centre's_charge": 0.42, "centre's_neighbours": [{"atoms": "Ge3–Ge6", "group": "GeH₃, which leaves", "length_ang": 2.448, "bond_order": 0.96, "charge": 0.27}, {"atoms": "Ge3–O2", "group": "O(Ge)", "length_ang": 1.855, "bond_order": 0.7, "charge": -0.87, "hydrogen_bonds_accepted": 2, "angle_from_the_leaving_atom": 107}, {"atoms": "Ge3–Ge4", "group": "GeH₃", "length_ang": 2.444, "bond_order": 0.97, "charge": 0.28, "angle_from_the_leaving_atom": 113}, {"atoms": "Ge3–Ge5", "group": "GeH₃", "length_ang": 2.449, "bond_order": 0.96, "charge": 0.27, "angle_from_the_leaving_atom": 113}]}, {"point": "saddle 1", "what": "Between the two ends of its descents, Ge3–O9 forms and H26 moves from O9 to O8.", "unstable_mode_per_cm": "447i", "that_mode_mostly_changes": ["O9–H26", "O8–H26"], "free_energy_at_25_C_kJ_per_mol": {"ωB97M-V": 130.8, "PBE0-D3(BJ)": 120.7, "r²SCAN-D4": 111.0, "LC-ωPBE-D3(BJ)": 135.3, "ωB97M-V in C-PCM": 133.1}, "energy_without_thermal_terms_by_ωB97M-V_kJ_per_mol": 85.5, "note": "By ωB97M-V, with the thermal terms, it lies under a neighbouring minimum, and so is no barrier from that side.", "centre": "Ge3", "centre's_charge": 0.6, "centre's_neighbours": [{"atoms": "Ge3–Ge6", "group": "GeH₃, which leaves", "length_ang": 2.592, "bond_order": 0.77, "charge": 0.06}, {"atoms": "Ge3–O2", "group": "O(Ge)", "length_ang": 2.006, "bond_order": 0.46, "charge": -0.95, "hydrogen_bonds_accepted": 1, "angle_from_the_leaving_atom": 165}, {"atoms": "Ge3–Ge4", "group": "GeH₃", "length_ang": 2.464, "bond_order": 0.92, "charge": 0.23, "angle_from_the_leaving_atom": 93}, {"atoms": "Ge3–Ge5", "group": "GeH₃", "length_ang": 2.454, "bond_order": 0.94, "charge": 0.24, "angle_from_the_leaving_atom": 97}, {"atoms": "Ge3–O9", "group": "OH", "length_ang": 1.973, "bond_order": 0.52, "charge": -0.75, "hydrogen_bonds_accepted": 1, "angle_from_the_leaving_atom": 87}], "other_changing_bonds": [{"atoms": "O8–H26", "length_ang": 1.153, "bond_order": 0.48}, {"atoms": "O9–H26", "length_ang": 1.274, "bond_order": 0.36}]}, {"point": "intermediate 1", "what": "an adduct", "molecules": "Ge₅H₁₃O₂⁻ + H₃O⁺ + 2 H₂O", "free_energy_at_25_C_kJ_per_mol": {"ωB97M-V": 137.4, "PBE0-D3(BJ)": 127.1, "r²SCAN-D4": 117.7, "LC-ωPBE-D3(BJ)": 142.1, "ωB97M-V in C-PCM": 142.3}, "energy_without_thermal_terms_by_ωB97M-V_kJ_per_mol": 83.1, "centre": "Ge3", "centre's_charge": 0.61, "centre's_neighbours": [{"atoms": "Ge3–Ge6", "group": "GeH₃, which leaves", "length_ang": 2.6, "bond_order": 0.76, "charge": 0.04}, {"atoms": "Ge3–O2", "group": "O(Ge)", "length_ang": 2.032, "bond_order": 0.43, "charge": -0.96, "hydrogen_bonds_accepted": 1, "angle_from_the_leaving_atom": 167}, {"atoms": "Ge3–Ge4", "group": "GeH₃", "length_ang": 2.464, "bond_order": 0.92, "charge": 0.23, "angle_from_the_leaving_atom": 93}, {"atoms": "Ge3–Ge5", "group": "GeH₃", "length_ang": 2.454, "bond_order": 0.94, "charge": 0.24, "angle_from_the_leaving_atom": 96}, {"atoms": "Ge3–O10", "group": "OH", "length_ang": 1.934, "bond_order": 0.57, "charge": -0.78, "hydrogen_bonds_accepted": 1, "angle_from_the_leaving_atom": 88}]}, {"point": "saddle 2", "what": "Between the two ends of its descents, Ge3–Ge6 breaks.", "unstable_mode_per_cm": "45i", "that_mode_mostly_changes": ["Ge3–Ge6"], "free_energy_at_25_C_kJ_per_mol": {"ωB97M-V": 142.4, "PBE0-D3(BJ)": 139.0, "r²SCAN-D4": 133.3, "LC-ωPBE-D3(BJ)": 155.8, "ωB97M-V in C-PCM": 152.8}, "energy_without_thermal_terms_by_ωB97M-V_kJ_per_mol": 90.3, "centre": "Ge3", "centre's_charge": 0.82, "centre's_neighbours": [{"atoms": "Ge3–Ge6", "group": "GeH₃, which leaves", "length_ang": 3.333, "bond_order": 0.19, "charge": -0.34}, {"atoms": "Ge3–O2", "group": "O(Ge)", "length_ang": 1.857, "bond_order": 0.67, "charge": -0.92, "hydrogen_bonds_accepted": 1, "angle_from_the_leaving_atom": 165}, {"atoms": "Ge3–Ge4", "group": "GeH₃", "length_ang": 2.443, "bond_order": 0.94, "charge": 0.26, "angle_from_the_leaving_atom": 77}, {"atoms": "Ge3–Ge5", "group": "GeH₃", "length_ang": 2.441, "bond_order": 0.94, "charge": 0.27, "angle_from_the_leaving_atom": 84}, {"atoms": "Ge3–O9", "group": "OH", "length_ang": 1.874, "bond_order": 0.64, "charge": -0.8, "hydrogen_bonds_accepted": 1, "angle_from_the_leaving_atom": 76}]}, {"point": "intermediate 2", "what": "an intermediate with the bond broken and a new group on the centre", "molecules": "Ge₄H₁₀O₂ + GeH₃⁻ + H₃O⁺ + 2 H₂O", "free_energy_at_25_C_kJ_per_mol": {"ωB97M-V": 135.0, "PBE0-D3(BJ)": 130.6, "r²SCAN-D4": 124.3, "LC-ωPBE-D3(BJ)": 145.4, "ωB97M-V in C-PCM": 150.7}, "energy_without_thermal_terms_by_ωB97M-V_kJ_per_mol": 86.0, "centre": "Ge3", "centre's_charge": 0.89, "centre's_neighbours": [{"atoms": "Ge3–Ge6", "group": "GeH₃, which leaves", "length_ang": 4.385, "bond_order": 0, "charge": -0.33}, {"atoms": "Ge3–O2", "group": "O(Ge)", "length_ang": 1.837, "bond_order": 0.71, "charge": -0.89, "hydrogen_bonds_accepted": 1, "angle_from_the_leaving_atom": 85}, {"atoms": "Ge3–Ge4", "group": "GeH₃", "length_ang": 2.447, "bond_order": 0.94, "charge": 0.27, "angle_from_the_leaving_atom": 66}, {"atoms": "Ge3–Ge5", "group": "GeH₃", "length_ang": 2.447, "bond_order": 0.94, "charge": 0.27, "angle_from_the_leaving_atom": 157}, {"atoms": "Ge3–O9", "group": "OH", "length_ang": 1.834, "bond_order": 0.73, "charge": -0.83, "hydrogen_bonds_accepted": 1, "angle_from_the_leaving_atom": 55}]}, {"point": "saddle 3", "what": "Between the two ends of its descents, H24 moves from O7 to Ge6.", "unstable_mode_per_cm": "884i", "that_mode_mostly_changes": ["O7–H24", "Ge6–H24"], "free_energy_at_25_C_kJ_per_mol": {"ωB97M-V": 126.8, "PBE0-D3(BJ)": 120.3, "r²SCAN-D4": 111.5, "LC-ωPBE-D3(BJ)": 133.4, "ωB97M-V in C-PCM": 133.4}, "energy_without_thermal_terms_by_ωB97M-V_kJ_per_mol": 93.5, "note": "By ωB97M-V, with the thermal terms, it lies under a neighbouring minimum, and so is no barrier from that side.", "centre": "Ge3", "centre's_charge": 0.9, "centre's_neighbours": [{"atoms": "Ge3–Ge6", "group": "GeH₃, which leaves", "length_ang": 4.439, "bond_order": 0, "charge": -0.18}, {"atoms": "Ge3–O2", "group": "O(Ge)", "length_ang": 1.832, "bond_order": 0.7, "charge": -0.9, "hydrogen_bonds_accepted": 1, "angle_from_the_leaving_atom": 80}, {"atoms": "Ge3–Ge4", "group": "GeH₃", "length_ang": 2.446, "bond_order": 0.93, "charge": 0.27, "angle_from_the_leaving_atom": 70}, {"atoms": "Ge3–Ge5", "group": "GeH₃", "length_ang": 2.446, "bond_order": 0.94, "charge": 0.27, "angle_from_the_leaving_atom": 158}, {"atoms": "Ge3–O9", "group": "OH", "length_ang": 1.831, "bond_order": 0.74, "charge": -0.82, "hydrogen_bonds_accepted": 1, "angle_from_the_leaving_atom": 54}], "other_changing_bonds": [{"atoms": "Ge6–H24", "length_ang": 1.918, "bond_order": 0.48}, {"atoms": "O7–H24", "length_ang": 1.186, "bond_order": 0.44}], "other_imaginary_modes_counted_as_real_per_cm": ["4i"]}, {"point": "the products' complex", "molecules": "Ge₄H₁₀O₂ + GeH₄ + 3 H₂O", "free_energy_at_25_C_kJ_per_mol": {"ωB97M-V": 12.9, "PBE0-D3(BJ)": 26.0, "r²SCAN-D4": 19.0, "LC-ωPBE-D3(BJ)": 12.8, "ωB97M-V in C-PCM": 23.5}, "energy_without_thermal_terms_by_ωB97M-V_kJ_per_mol": -25.9, "centre": "Ge3", "centre's_charge": 0.89, "centre's_neighbours": [{"atoms": "Ge3–Ge6", "group": "GeH₄, which leaves", "length_ang": 4.158, "bond_order": 0, "charge": 0.38}, {"atoms": "Ge3–O2", "group": "O(Ge)", "length_ang": 1.825, "bond_order": 0.72, "charge": -0.9, "hydrogen_bonds_accepted": 1}, {"atoms": "Ge3–Ge4", "group": "GeH₃", "length_ang": 2.447, "bond_order": 0.94, "charge": 0.27}, {"atoms": "Ge3–Ge5", "group": "GeH₃", "length_ang": 2.448, "bond_order": 0.94, "charge": 0.26}, {"atoms": "Ge3–O9", "group": "OH", "length_ang": 1.831, "bond_order": 0.74, "charge": -0.85, "hydrogen_bonds_accepted": 1}]}], "barrier": {"at_25_C_kJ_per_mol": {"ωB97M-V": 142.4, "PBE0-D3(BJ)": 139.0, "r²SCAN-D4": 133.3, "LC-ωPBE-D3(BJ)": 155.8, "ωB97M-V in C-PCM": 152.8}, "range_over_the_methods_kJ_per_mol": 22.5, "that_range_as_percent_of_ωB97M-V's_barrier": 16, "by_ωB97M-V_it_runs": "from the separate reactants to saddle 2", "its_parts_by_ωB97M-V_kJ_per_mol": {"energy_in_a_vacuum": 114.3, "the_continuum": -24.1, "zero_point_energy": 1.6, "thermal_enthalpy": -3.1, "minus_T_times_entropy": 53.7}, "the_same_rise_by_the_structures'_B3LYP-D4_kJ_per_mol": 148.3}, "rates": [{"celsius": 25, "barrier_by_ωB97M-V_kJ_per_mol": 142.4, "log10_of_the_rate_per_second_in_pure_water": {"ωB97M-V": -12.2, "PBE0-D3(BJ)": -11.6, "r²SCAN-D4": -10.6, "LC-ωPBE-D3(BJ)": -14.5, "ωB97M-V in C-PCM": -14.0}}, {"celsius": 80, "barrier_by_ωB97M-V_kJ_per_mol": 152.5, "log10_of_the_rate_per_second_in_pure_water": {"ωB97M-V": -9.7, "PBE0-D3(BJ)": -9.2, "r²SCAN-D4": -8.4, "LC-ωPBE-D3(BJ)": -11.7, "ωB97M-V in C-PCM": -11.2}}, {"celsius": 160, "barrier_by_ωB97M-V_kJ_per_mol": 167.4, "log10_of_the_rate_per_second_in_pure_water": {"ωB97M-V": -7.2, "PBE0-D3(BJ)": -6.8, "r²SCAN-D4": -6.1, "LC-ωPBE-D3(BJ)": -8.8, "ωB97M-V in C-PCM": -8.5}}], "another_path": {"mechanism": "direct: no adduct of the new group was found to lie on the path", "points": ["the reactants' complex", {"point": "saddle 4", "what": "Between the two ends of its descents, Ge3–O10 forms and Ge3–Ge6 breaks.", "unstable_mode_per_cm": "77i", "that_mode_mostly_changes": ["Ge3–Ge6"], "free_energy_at_25_C_kJ_per_mol": {"ωB97M-V": 145.0, "PBE0-D3(BJ)": 145.5, "r²SCAN-D4": 142.3, "LC-ωPBE-D3(BJ)": 158.6, "ωB97M-V in C-PCM": 164.9}, "energy_without_thermal_terms_by_ωB97M-V_kJ_per_mol": 97.1, "centre": "Ge3", "centre's_charge": 0.8, "centre's_neighbours": [{"atoms": "Ge3–Ge6", "group": "GeH₃, which leaves", "length_ang": 3.362, "bond_order": 0.2, "charge": -0.34}, {"atoms": "Ge3–O2", "group": "O(Ge)", "length_ang": 1.847, "bond_order": 0.69, "charge": -0.88, "hydrogen_bonds_accepted": 2, "angle_from_the_leaving_atom": 164}, {"atoms": "Ge3–Ge4", "group": "GeH₃", "length_ang": 2.443, "bond_order": 0.94, "charge": 0.3, "angle_from_the_leaving_atom": 81}, {"atoms": "Ge3–Ge5", "group": "GeH₃", "length_ang": 2.443, "bond_order": 0.94, "charge": 0.31, "angle_from_the_leaving_atom": 80}, {"atoms": "Ge3–O10", "group": "OH₂", "length_ang": 1.96, "bond_order": 0.52, "charge": -0.67, "hydrogen_bonds_accepted": 0, "angle_from_the_leaving_atom": 72}]}, {"point": "intermediate 3", "what": "an intermediate with the bond broken and a new group on the centre", "molecules": "Ge₄H₁₁O₂⁺ + GeH₃⁻ + 3 H₂O", "free_energy_at_25_C_kJ_per_mol": {"ωB97M-V": 128.3, "PBE0-D3(BJ)": 126.4, "r²SCAN-D4": 121.2, "LC-ωPBE-D3(BJ)": 140.7, "ωB97M-V in C-PCM": 145.3}, "energy_without_thermal_terms_by_ωB97M-V_kJ_per_mol": 85.3, "centre": "Ge3", "centre's_charge": 0.86, "centre's_neighbours": [{"atoms": "Ge3–Ge6", "group": "GeH₃, which leaves", "length_ang": 4.356, "bond_order": 0, "charge": -0.31}, {"atoms": "Ge3–O2", "group": "O(Ge)", "length_ang": 1.808, "bond_order": 0.78, "charge": -0.9, "hydrogen_bonds_accepted": 1, "angle_from_the_leaving_atom": 93}, {"atoms": "Ge3–Ge4", "group": "GeH₃", "length_ang": 2.45, "bond_order": 0.94, "charge": 0.29, "angle_from_the_leaving_atom": 71}, {"atoms": "Ge3–Ge5", "group": "GeH₃", "length_ang": 2.442, "bond_order": 0.95, "charge": 0.31, "angle_from_the_leaving_atom": 143}, {"atoms": "Ge3–O7", "group": "OH₂", "length_ang": 1.912, "bond_order": 0.58, "charge": -0.69, "hydrogen_bonds_accepted": 0, "angle_from_the_leaving_atom": 41}]}, {"point": "saddle 5", "what": "Between the two ends of its descents, H27 moves from O9 to Ge6.", "unstable_mode_per_cm": "507i", "that_mode_mostly_changes": ["Ge6–H27", "O9–H27"], "free_energy_at_25_C_kJ_per_mol": {"ωB97M-V": 123.8, "PBE0-D3(BJ)": 119.7, "r²SCAN-D4": 112.0, "LC-ωPBE-D3(BJ)": 133.0, "ωB97M-V in C-PCM": 138.1}, "energy_without_thermal_terms_by_ωB97M-V_kJ_per_mol": 87.2, "note": "By ωB97M-V, with the thermal terms, it lies under a neighbouring minimum, and so is no barrier from that side.", "centre": "Ge3", "centre's_charge": 0.87, "centre's_neighbours": [{"atoms": "Ge3–Ge6", "group": "GeH₃, which leaves", "length_ang": 4.26, "bond_order": 0, "charge": -0.21}, {"atoms": "Ge3–O2", "group": "O(Ge)", "length_ang": 1.809, "bond_order": 0.77, "charge": -0.9, "hydrogen_bonds_accepted": 1, "angle_from_the_leaving_atom": 92}, {"atoms": "Ge3–Ge4", "group": "GeH₃", "length_ang": 2.449, "bond_order": 0.94, "charge": 0.29, "angle_from_the_leaving_atom": 142}, {"atoms": "Ge3–Ge5", "group": "GeH₃", "length_ang": 2.444, "bond_order": 0.95, "charge": 0.29, "angle_from_the_leaving_atom": 69}, {"atoms": "Ge3–O9", "group": "OH₂", "length_ang": 1.894, "bond_order": 0.61, "charge": -0.72, "hydrogen_bonds_accepted": 0, "angle_from_the_leaving_atom": 41}], "other_changing_bonds": [{"atoms": "Ge6–H27", "length_ang": 1.955, "bond_order": 0.42}, {"atoms": "O9–H27", "length_ang": 1.146, "bond_order": 0.48}]}, "the products' complex"], "barrier_at_25_C_kJ_per_mol": {"ωB97M-V": 145.0, "PBE0-D3(BJ)": 145.5, "r²SCAN-D4": 142.3, "LC-ωPBE-D3(BJ)": 158.6, "ωB97M-V in C-PCM": 164.9}}, "net_reaction": {"about": "That bond's reaction with the neutral reagent, between separate molecules in the continuum with no explicit water, each at 1 mol/L but for water, which is pure. Against eight measured equilibria, ωB97M-V's net reactions are 28 kJ/mol (109%) too favourable for the four in which HF replaces a borate's OH, and 6 (47%) off on average for the rest.", "smiles": "O + [GeH3][O][Ge]([GeH3])([GeH3])[GeH3] >> [GeH4] + [OH][Ge]([GeH3])([GeH3])[O][GeH3]", "free_energy_at_25_C_kJ_per_mol": {"ωB97M-V": -12.9, "PBE0-D3(BJ)": 0.8, "r²SCAN-D4": -11.6, "LC-ωPBE-D3(BJ)": -6.8, "ωB97M-V in C-PCM": -12.8}, "energy_without_thermal_terms_by_ωB97M-V_kJ_per_mol": 7.1}, "other_saddles_or_held_points": {"about": "These are the structures' own B3LYP-D4 energies, with no thermal terms, above the reactants' complex. None is on the paths above.", "list": [{"between": ["the reactants' complex", "a side reaction's product"], "is_a_saddle": true, "energy_kJ_per_mol": 117.3, "changing_bonds_ang": ["O–Ge 1.96", "O–H 1.03", "Ge–O 2.37", "O–H 1.03", "O–H 1.52", "O–H 1.54"]}, {"between": ["intermediate 2", "an intermediate with the bond broken and a new group on the centre"], "is_a_saddle": true, "energy_kJ_per_mol": 135.1, "changing_bonds_ang": ["O–H 1.18", "O–H 1.23"]}, {"between": ["an intermediate with the bond broken and a new group on the centre", "a side reaction's product"], "is_a_saddle": false, "energy_kJ_per_mol": 143.7, "changing_bonds_ang": ["Ge–Ge 4.00"]}, {"between": ["the reactants' complex", "intermediate 2"], "is_a_saddle": false, "energy_kJ_per_mol": 151.8, "changing_bonds_ang": ["Ge–Ge 4.00"]}]}, "starts_in_the_search": 8823, "series": ["Ge–GeH₃, with GeH₃ or OGeH₃ on the centre, in which what changes is the number of OGeH₃ groups on the centre", "Ge(OGeH₃)(GeH₃)₂–GeH₃ with each etchant"], "structures_ang": {"the separate cluster": ["Ge 2.387 -1.507 -0.501", "O 1.353 -0.585 0.665", "Ge -0.249 0.225 0.286", "Ge -0.897 1.212 2.424", "Ge -1.813 -1.510 -0.451", "Ge 0.155 1.908 -1.448", "H 3.630 -1.904 0.311", "H 1.597 -2.738 -0.983", "H 2.737 -0.577 -1.678", "H -2.254 1.930 2.282", "H 0.157 2.238 2.891", "H -1.028 0.118 3.505", "H -3.243 -0.932 -0.512", "H -1.806 -2.697 0.536", "H -1.444 -2.039 -1.852", "H -1.063 2.850 -1.552", "H 0.382 1.256 -2.827", "H 1.399 2.751 -1.096"], "the reactants' complex": ["Ge 0.954 2.233 -1.549", "O 0.151 0.820 -0.713", "Ge 1.041 -0.695 -0.118", "Ge -0.678 -2.098 0.908", "Ge 1.968 -1.764 -2.117", "Ge 2.754 0.038 1.470", "O -1.699 1.712 1.123", "O -3.745 0.053 0.131", "O -0.610 1.227 3.595", "O -2.087 -0.001 -2.060", "H 2.046 2.760 -0.605", "H 1.542 1.709 -2.869", "H -0.186 3.237 -1.763", "H -1.712 -2.549 -0.142", "H -1.406 -1.375 2.055", "H 0.022 -3.351 1.476", "H 2.434 -3.193 -1.771", "H 0.883 -1.848 -3.211", "H 3.171 -0.977 -2.675", "H 3.219 -1.172 2.305", "H 2.184 1.109 2.424", "H 3.976 0.634 0.743", "H -1.016 1.378 2.705", "H -1.007 1.418 0.484", "H -3.690 -0.804 0.579", "H -3.202 -0.057 -0.689", "H 0.312 0.999 3.400", "H -1.886 -0.890 -2.391", "H -1.255 0.293 -1.612", "H -2.476 1.155 0.890"], "saddle 1": ["Ge 0.731 2.268 2.242", "O 0.541 0.558 1.713", "Ge 0.945 -0.070 -0.149", "Ge 0.309 -2.336 0.579", "Ge 3.324 0.529 -0.099", "Ge 0.825 -0.683 -2.666", "O -3.020 -1.179 -1.635", "O -2.551 0.795 0.078", "O -0.295 1.406 -0.571", "O -1.896 -0.122 2.429", "H -0.637 2.978 2.186", "H 1.256 2.239 3.694", "H 1.745 2.975 1.319", "H -1.202 -2.582 0.366", "H 1.062 -3.364 -0.301", "H 0.628 -2.645 2.060", "H 3.599 1.801 -0.932", "H 3.873 0.761 1.327", "H 4.122 -0.627 -0.745", "H 0.883 0.499 -3.685", "H 1.949 -1.656 -3.133", "H -0.490 -1.433 -3.063", "H -2.173 -1.330 -2.092", "H -3.640 -0.933 -2.340", "H -2.420 0.389 0.998", "H -1.492 1.121 -0.241", "H -2.789 0.046 -0.544", "H -0.297 1.612 -1.520", "H -1.963 -1.085 2.509", "H -0.926 0.068 2.217"], "intermediate 1": ["Ge -2.647 -0.959 1.668", "O -1.838 -0.234 0.235", "Ge -0.004 -0.841 -0.394", "Ge -0.194 0.845 -2.182", "Ge -0.711 -3.129 -0.927", "Ge 2.536 -1.216 -0.802", "O 0.412 1.972 1.824", "O 2.440 2.647 0.304", "O -1.836 2.340 0.665", "O 0.422 -0.488 1.459", "H -4.161 -1.016 1.363", "H -2.392 -0.077 2.909", "H -2.097 -2.381 1.898", "H 0.652 0.378 -3.391", "H 0.367 2.216 -1.743", "H -1.642 1.076 -2.675", "H -2.243 -3.305 -1.027", "H -0.182 -4.136 0.120", "H -0.090 -3.517 -2.289", "H 2.883 -1.795 -2.207", "H 3.288 -2.157 0.193", "H 3.386 0.100 -0.742", "H 1.177 2.295 1.246", "H -0.466 2.244 1.358", "H 2.785 1.799 -0.030", "H 2.101 3.094 -0.488", "H -1.779 2.819 -0.176", "H -1.896 1.354 0.420", "H 0.430 0.908 1.725", "H 1.299 -0.833 1.687"], "saddle 2": ["Ge 0.866 2.389 2.621", "O 0.655 0.686 2.021", "Ge 0.998 0.113 0.289", "Ge 0.299 -2.222 0.463", "Ge 3.273 0.749 -0.326", "Ge 0.755 -0.815 -2.903", "O -2.982 -1.150 -1.679", "O -2.557 0.625 0.171", "O -0.224 1.324 -0.455", "O -1.867 -0.169 2.513", "H -0.521 3.055 2.609", "H 1.423 2.263 4.048", "H 1.848 3.103 1.676", "H -1.106 -2.435 -0.117", "H 1.311 -3.096 -0.300", "H 0.295 -2.638 1.952", "H 3.240 1.934 -1.309", "H 4.077 1.155 0.929", "H 3.953 -0.459 -0.994", "H 0.773 -0.065 -4.314", "H 1.596 -2.080 -3.385", "H -0.677 -1.507 -3.141", "H -2.139 -1.261 -2.167", "H -3.613 -0.823 -2.341", "H -2.388 0.216 1.097", "H -1.615 0.981 -0.116", "H -2.772 -0.107 -0.503", "H -0.143 1.257 -1.423", "H -0.912 0.106 2.434", "H -1.848 -1.128 2.651"], "intermediate 2": ["Ge 0.724 -2.793 -0.672", "O -0.345 -1.321 -0.457", "Ge -0.392 0.215 -1.463", "Ge -2.720 0.962 -1.371", "Ge 0.777 -0.106 -3.589", "Ge -1.488 2.205 2.287", "O -0.823 -0.918 2.020", "O 2.771 0.073 0.697", "O 0.695 1.358 -0.527", "O 1.593 -1.003 2.872", "H -0.028 -3.752 -1.606", "H 2.047 -2.306 -1.284", "H 0.888 -3.350 0.747", "H -3.433 0.258 -0.205", "H -2.769 2.487 -1.184", "H -3.402 0.583 -2.699", "H 2.294 0.025 -3.371", "H 0.444 -1.498 -4.154", "H 0.293 0.981 -4.564", "H -0.627 3.036 1.221", "H -2.850 2.976 2.003", "H -1.044 3.082 3.540", "H -0.688 -1.077 1.009", "H -1.123 0.081 2.128", "H 3.017 -0.642 0.088", "H 2.082 -0.602 2.101", "H 0.204 1.858 0.157", "H 2.034 0.550 0.237", "H 1.747 -0.403 3.618", "H 0.126 -0.960 2.423"], "saddle 3": ["Ge -0.235 -2.935 -1.115", "O -0.220 -1.225 -0.476", "Ge -0.280 0.344 -1.419", "Ge -2.623 1.040 -1.491", "Ge 1.121 0.147 -3.415", "Ge -1.556 1.797 2.577", "O -0.435 -1.057 2.113", "O 2.987 0.430 0.641", "O 0.668 1.467 -0.327", "O 2.107 -0.957 2.797", "H 0.992 -3.092 -2.026", "H -0.154 -3.797 0.151", "H -1.550 -3.133 -1.886", "H -3.278 0.734 -0.134", "H -2.714 2.546 -1.795", "H -3.337 0.248 -2.602", "H 2.544 -0.259 -2.990", "H 0.533 -0.916 -4.358", "H 1.156 1.511 -4.128", "H -1.083 2.803 1.441", "H -3.098 2.125 2.534", "H -1.144 2.666 3.830", "H -0.379 -1.124 1.102", "H -0.888 0.016 2.332", "H 3.318 -0.159 -0.054", "H 2.488 -0.446 2.033", "H 0.111 1.844 0.381", "H 2.151 0.815 0.272", "H 2.276 -0.412 3.581", "H 0.524 -1.023 2.430"], "the products' complex": ["Ge 2.482 -0.289 0.025", "O 0.685 -0.317 0.307", "Ge -0.638 0.574 -0.581", "Ge 0.038 1.196 -2.849", "Ge -2.698 -0.680 -0.158", "Ge 0.189 -3.440 -1.289", "O -1.642 1.531 2.832", "O -0.096 -0.737 2.866", "O -0.758 2.172 0.303", "O 1.512 3.681 0.277", "H 3.008 -1.500 0.806", "H 2.715 -0.406 -1.489", "H 3.035 1.034 0.586", "H 1.220 2.180 -2.790", "H 0.441 -0.055 -3.646", "H -1.164 1.875 -3.532", "H -2.977 -1.649 -1.320", "H -2.577 -1.472 1.155", "H -3.862 0.324 -0.046", "H -0.143 -4.767 -1.998", "H -0.205 -2.264 -2.196", "H 1.698 -3.385 -1.001", "H 0.689 -0.670 3.430", "H -1.356 2.143 3.526", "H 0.243 -0.632 1.939", "H -0.591 -3.361 0.032", "H -1.091 2.031 1.225", "H -1.081 0.723 2.951", "H 0.691 3.129 0.298", "H 2.232 3.035 0.337"], "saddle 4": ["Ge -1.429 -0.906 2.631", "O -1.262 -0.451 0.866", "Ge 0.280 -0.532 -0.147", "Ge -0.323 0.650 -2.198", "Ge 1.234 -2.765 0.120", "Ge 3.355 0.011 -1.395", "O 0.076 2.930 1.221", "O -2.367 2.025 0.539", "O -3.315 -1.482 -0.685", "O 1.230 0.686 1.060", "H -0.227 -1.795 2.984", "H -2.768 -1.650 2.727", "H -1.431 0.413 3.418", "H -1.859 0.719 -2.314", "H 0.264 -0.119 -3.391", "H 0.262 2.070 -2.129", "H 0.131 -3.711 0.638", "H 2.399 -2.705 1.119", "H 1.724 -3.227 -1.260", "H 4.131 -1.343 -1.692", "H 4.642 0.872 -1.017", "H 3.253 0.502 -2.903", "H 2.107 0.783 0.612", "H 0.422 3.544 0.555", "H -2.579 2.146 -0.399", "H -2.054 1.088 0.609", "H -2.595 -1.122 -0.117", "H -3.234 -0.976 -1.508", "H -0.854 2.714 0.930", "H 0.788 1.633 1.125"], "intermediate 3": ["Ge 0.727 1.497 1.861", "O -0.819 0.639 1.387", "Ge -1.021 -1.062 0.807", "Ge 0.447 -2.629 1.988", "Ge -3.410 -1.379 0.413", "Ge 2.882 -1.114 -1.129", "O -0.283 -0.968 -0.954", "O -0.805 1.206 -2.156", "O 1.674 2.355 -1.891", "O -2.354 2.294 -0.155", "H 1.867 0.900 1.026", "H 0.918 1.259 3.367", "H 0.446 2.968 1.529", "H 1.719 -1.888 2.425", "H -0.319 -3.147 3.218", "H 0.785 -3.789 1.040", "H -3.881 -0.348 -0.626", "H -4.148 -1.174 1.746", "H -3.632 -2.808 -0.106", "H 3.530 0.312 -1.464", "H 3.823 -1.422 0.114", "H 3.726 -1.924 -2.207", "H 0.770 -1.072 -1.003", "H 2.294 1.617 -1.727", "H -0.519 -0.090 -1.470", "H 0.064 1.677 -2.107", "H -1.397 1.679 -1.518", "H 2.022 2.795 -2.683", "H -3.237 1.897 -0.213", "H -1.866 1.722 0.488"], "saddle 5": ["Ge -0.477 1.654 -2.598", "O -0.549 0.212 -1.480", "Ge 0.741 -0.970 -1.020", "Ge 2.772 -0.738 -2.369", "Ge -0.373 -3.096 -0.558", "Ge -0.629 -1.093 3.011", "O 1.359 2.256 0.899", "O -1.157 2.499 1.883", "O 1.269 -0.332 0.683", "O -2.486 0.616 0.393", "H 0.047 1.152 -3.953", "H 0.467 2.695 -1.976", "H -1.930 2.138 -2.657", "H 3.199 0.740 -2.378", "H 2.491 -1.222 -3.800", "H 3.858 -1.607 -1.714", "H 0.452 -3.887 0.469", "H -1.784 -2.811 -0.020", "H -0.459 -3.880 -1.880", "H -2.148 -1.283 2.587", "H -0.859 -0.008 4.144", "H -0.499 -2.372 3.932", "H 0.439 2.415 1.247", "H 1.371 2.665 0.020", "H -1.670 1.832 1.358", "H -1.114 2.121 2.776", "H 0.595 -0.643 1.555", "H 1.352 0.685 0.734", "H -1.798 0.406 -0.287", "H -2.479 -0.145 0.999"]}, "run_times": ["search by a learned potential (OrbMol-v2) plus a model of solvation (30 atoms): 728 s on 32 vCPUs (Intel Xeon).", "convergence of saddles, with the descents to their ends, by B3LYP-D4 in C-PCM water, in PySCF, 10 runs (30 atoms): 1,175 to 2,719 s each on 16 vCPUs (AMD EPYC, Intel Xeon).", "relaxation of the lowest candidates by B3LYP-D4 in C-PCM water, in PySCF, 6 runs (30 atoms): 69 to 1,534 s each on 16 vCPUs (AMD EPYC, Intel Xeon).", "vibrations by B3LYP-D4 in C-PCM water, in PySCF, 10 runs (30 atoms): 1,024 to 1,706 s each on 32 vCPUs (AMD EPYC, Intel Xeon).", "def2-TZVPD single points in PySCF, in four functionals in SMD water, and in ωB97M-V also in C-PCM and a vacuum, 13 runs (30 atoms): 919 to 1,286 s each on 8 vCPUs (AMD EPYC, Intel Xeon).", "search by a learned potential (OrbMol-v2) plus a model of solvation, 3 runs (12 to 18 atoms): 113 to 287 s each on 16 vCPUs (AMD EPYC, Intel Xeon).", "relaxation of the lowest candidates by B3LYP-D4 in C-PCM water, in PySCF, 2 runs (16 to 18 atoms): 295 to 352 s each on 8 vCPUs (AMD EPYC).", "vibrations by B3LYP-D4 in C-PCM water, in PySCF, 2 runs (16 to 18 atoms): 342 to 537 s each on 16 vCPUs (AMD EPYC).", "relaxation of the lowest candidates by B3LYP-D4 in C-PCM water, in PySCF, 3 runs (3 to 12 atoms): 17 to 133 s each on 4 vCPUs (AMD EPYC).", "vibrations by B3LYP-D4 in C-PCM water, in PySCF, 3 runs (3 to 12 atoms): 7 to 235 s each on 4 vCPUs (AMD EPYC, Intel Xeon).", "search by a learned potential (OrbMol-v2) plus a model of solvation, 2 runs (3 to 5 atoms): 10 to 15 s each on 4 vCPUs (AMD EPYC).", "def2-TZVPD single points in PySCF, in four functionals in SMD water, and in ωB97M-V also in C-PCM and a vacuum, 5 runs (3 to 18 atoms): 18 to 610 s each on 4 vCPUs (AMD EPYC)."]}